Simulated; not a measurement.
{"step": "Hf(CH3)* → Hf* + CH3*", "face": "HfSi(210)", "about": "Part of a network of reactions for the thermal atomic layer deposition of HfSi on itself. The slab was cut from the crystal at rev-vdW-DF2's lattice (a = 6.878, b = 3.778, c = 5.234 Å), and is 6.0 Å thick, with its lowest 42% of atoms held and Si outermost. In rev-vdW-DF2 it had the lowest surface energy of 39 endings of 9 low-index faces that aren't polar, each in its smallest cell, at chemical potentials midway between those of the film's equilibria with its two neighbouring solids. In rev-vdW-DF2's tests of this slab with Cl, CO and an adatom, a finer k-mesh than the energies' moved an energy of adsorption by up to 0.004 eV (0.2%), a wider cell (where the site was the same) by 0.009 eV (0.5%), and more held layers by 0.07 eV (4.1%), where the percentages are of those energies' mean size.", "method": "Plane-wave PAW DFT in our DFT code. rev-vdW-DF2 made the structures and vibrations, from starts that learned potentials proposed, and r²SCAN+rVV10, optB88-vdW and RPBE are single points on those structures. optB88-vdW is close kin to rev-vdW-DF2, so their agreement shows little, and RPBE has no dispersion, so it binds large fragments too weakly. A star marks what is adsorbed. Each fragment is alone in its cell on a clean face, where a film that grows is crowded and rough. Energies are electronic, with no zero-point energy unless they say so. The slab is Hf24Si24, with its lowest 20 atoms held, in a cell of 1.07 nm² by 22.5 Å, with a dipole correction. Its k-mesh is 2×2 shifted for structures and 3×3 for energies, which are extrapolated from a Gaussian smearing of 0.2 eV. Each energy had a search for lower electronic states. rev-vdW-DF2's also tested for a magnet, and the other methods have spin only where it found one. Wavenumbers are with the slab held still, so by the reduced mass the stretch of a bond to one of its atoms is too low, by up to about half where that atom is much the lighter. Reactants and products are each at their lowest found, and apart, from runs that aren't among those timed here. Atoms count as bonded within 1.22 times the sum of their covalent radii plus 0.1 Å, and hollows of different stacking aren't told apart.", "search": "The learned potential PET-MAD began 18 scans and 40 guesses with the bonds half made, and refined the lowest, which it also tried at 24 other places. Another learned potential climbed from 32 copies of the lowest tops. DFT tried 3 of the lowest paths, and a lower one may exist. Moves between sites and conformers are taken to be faster than the step. One calculator jumped between all these structures, which is the likely cause of any warning on its trajectory's energy.", "known_errors": ["Against 15 barriers of small molecules on Ru, Rh, Ir and NiAl, derived from measurements (three are those of functionals that match molecular beams, one of them RPBE), the mean absolute error was 0.41 eV (46% of the mean size) in rev-vdW-DF2, 0.50 (55%) in r²SCAN+rVV10, 0.35 (39%) in optB88-vdW and 0.16 (18%) in RPBE. On average rev-vdW-DF2 put the 7 from the gas 0.56 eV (77%) too low, the 5 splittings on the surface 0.29 eV (31%) too low and the 3 recombinations 0.28 eV (22%) too high. In rev-vdW-DF2, 29 differences between them of over 0.2 eV (0.87 on average) were 58% off, and 86% had the right sign. So rev-vdW-DF2 missed our pass mark (0.2 eV and 25%, with differences under 50% off and 85% right in sign). RPBE met it. Trends between faces are barely tested. No measured case had a halogen, a precursor or a large ligand, or was on Mo or a silicide.", "In all 26 whole reactions that were checked against tabulated enthalpies (of metal halides, carbonyls and RuO₄), all four methods put the way from the gaseous precursor to the film too far uphill, by a mean 1.6 to 1.9 eV a molecule (47% to 57% of the mean size). Their spread doesn't show this error, and how it's shared among the steps is unknown.", "A random 162 steps were searched again on PET-MAD alone, about three times as hard and from another seed. In rev-vdW-DF2 its top was over 0.1 eV lower (about 14% of a typical barrier) in 24, and that much higher in 11. Only 10 of the lower ones were converged saddles that lead to the products, and those were at most 0.5 eV lower.", "As a test of the program alone, VASP made r²SCAN+rVV10 single points on the same structures for 1099 steps of smaller fragments without spin. Its barriers differed from our DFT code's by a mean 0.004 eV (0.6% of their mean size), and by at most 0.03."], "outcome": "The top is a saddle that was converged on DFT's forces, with a negative curvature along its mode. DFT relaxations from its two sides gave the structures before and after it. Those could stop at 0.05 eV/Å, so either may be a shelf and no true minimum.", "top_above_the_reactants_eV": {"rev-vdW-DF2": 1.4, "r²SCAN+rVV10": 1.62, "optB88-vdW": 1.37, "RPBE": 1.41, "range": "0.25 eV, 17% of their mean size (0.25 eV without RPBE)"}, "reaction_energy_eV": {"rev-vdW-DF2": 1.05, "r²SCAN+rVV10": 1.22, "optB88-vdW": 1.1, "RPBE": 1.2, "range": "0.17 eV, 15% of their mean size (0.17 eV without RPBE)", "signs": "agree"}, "rates": {"about": "By transition-state theory, at kT/h over the highest in free energy of the top and the two sides, with no tunnelling, diffusion or count of equivalent paths. Where two fragments meet, a constant is per site, and is to be multiplied by both coverages. The adsorbate's atoms vibrate harmonically on a rigid slab, with imaginary modes and those under 50 cm⁻¹ raised to that, which understates the entropy of what is loosely bound.", "°C": [200, 300, 400], "forward": {"rev-vdW-DF2_zero_point_change_to_the_top_eV": -0.01, "rev-vdW-DF2_prefactor_over_the_top_at_300_°C_per_s": "7.1e+12", "log10_rate_constant_per_s": {"rev-vdW-DF2": [-2.0, 0.6, 2.5], "r²SCAN+rVV10": [-4.3, -1.3, 0.9], "optB88-vdW": [-1.6, 0.9, 2.7], "RPBE": [-2.1, 0.5, 2.4], "range": [2.7, 2.2, 1.8], "range_without_RPBE": [2.7, 2.2, 1.8]}}, "backward": {"rev-vdW-DF2_zero_point_change_to_the_top_eV": -0.04, "rev-vdW-DF2_prefactor_over_the_top_at_300_°C_per_s": "1.1e+13", "log10_rate_constant_per_s": {"rev-vdW-DF2": [9.6, 10.3, 10.7], "r²SCAN+rVV10": [9.2, 9.9, 10.4], "optB88-vdW": [10.5, 11.0, 11.4], "RPBE": [11.1, 11.5, 11.8], "range": [1.9, 1.6, 1.4], "range_without_RPBE": [1.3, 1.1, 1.0]}}}, "in_rev-vdW-DF2": {"apart": {"Hf(CH3)*": "Hf to 4 Hf and 2 Si; C to 1 Hf", "Hf*": "Hf to 4 Hf and 2 Si", "CH3*": "C to 2 Hf and 1 Si; H to 1 Hf (×2)"}, "along_the_path": {"before": {"eV_against_the_top_on_the_structures_mesh": -1.2, "parting_Hf1–C2_Å": 2.22, "bonded": "Hf to 3 Hf and 2 Si; C to 1 Hf"}, "top": {"eV_against_the_top_on_the_structures_mesh": 0.0, "parting_Hf1–C2_Å": 3.98, "bonded": "Hf to 4 Hf and 2 Si; C to 1 Hf"}, "after": {"eV_against_the_top_on_the_structures_mesh": -0.14, "parting_Hf1–C2_Å": 4.35, "bonded": "Hf to 4 Hf and 2 Si; C to 2 Hf; H to 1 Hf"}}, "at_the_top": {"bonds_to_the_slab_Å": {"Hf1–Si(s)": [2.48, 2.79], "Hf1–Hf(s)": [3.06, 3.09, 3.2, 3.66], "C2–Hf(s)": [2.33]}, "own_bonds_Å": {"C2–H3": 1.11, "C2–H4": 1.11, "C2–H5": 1.11}, "bader_charge_e": -0.1, "bader_charges_e": {"Hf1": 0.47, "C2": -0.47, "H3": -0.03, "H4": -0.05, "H5": -0.02}, "work_function_eV": {"clean": 4.4, "with_it": 3.87}, "d_band_centre_of_the_bonded_atoms_when_clean_eV": 1.42, "largest_move_of_a_slab_atom_Å": 0.42, "wavenumbers_cm-1": "100i 55 76 144 145 247 360 475 489 1127 1357 1361 2841 2897 2946", "structure_Å": "Hf1 0.00 0.00 1.34; C2 2.56 -3.01 1.77; H3 2.69 -2.18 2.49; H4 3.52 -3.56 1.79; H5 1.81 -3.72 2.17; Si(s) -0.28 -0.15 -1.12; Hf(s) -2.93 -0.08 -0.85; Hf(s) 2.10 1.08 -0.82; Hf(s) 1.61 -2.16 -0.18; Hf(s) -0.81 2.38 -0.41; Si(s) -1.17 -2.19 0.08"}}, "run_times": ["a search for a fragment's poses with the learned potential PET-MAD (53 atoms): 221 s on 16 vCPUs (Intel Xeon).", "a search for a step's saddles with the learned potential PET-MAD (53 atoms): 386 s on 16 vCPUs (Intel Xeon).", "rev-vdW-DF2 search for a saddle and its ends in our DFT code, with the learned potential PET-MAD choosing the steps (53 atoms): 556 s on 16 vCPUs (AMD EPYC).", "rev-vdW-DF2 relaxation of a slab in our DFT code (48 atoms): 69 s on 16 vCPUs (Intel Xeon).", "rev-vdW-DF2 single point on a slab in our DFT code, with a search for lower electronic states, 3 runs (48 to 53 atoms): 25 to 398 s each on 16 vCPUs (Intel Xeon).", "r²SCAN+rVV10 single point on a slab in our DFT code, with a search for lower electronic states, 2 runs (48 to 53 atoms): 90 to 164 s each on 16 vCPUs (AMD EPYC, Intel Xeon).", "optB88-vdW single point on a slab in our DFT code, with a search for lower electronic states, 2 runs (48 to 53 atoms): 41 to 50 s each on 16 vCPUs (AMD EPYC).", "RPBE single point on a slab in our DFT code, with a search for lower electronic states, 2 runs (48 to 53 atoms): 24 to 41 s each on 16 vCPUs (AMD EPYC, Intel Xeon).", "searches for saddles and their ends with a learned potential, and not DFT (53 atoms): 30 s on one shared H100.", "rev-vdW-DF2 force constants of an adsorbate by finite differences in our DFT code (53 atoms): 664 s on 16 vCPUs (Intel Xeon)."]}